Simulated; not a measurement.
{"formula": "Ag15In4Ga", "space_group": "P4/mmm", "property": "orbital make-up of the electronic states", "method": {"name": "r²SCAN, with Löwdin's projections of the states", "program": "our DFT code", "known_error": "In our tests on 61 crystals, our DFT code and VASP agreed within 0.05 eV on a centre and 1 point on a share nine times in ten, but another choice of orbitals often changes a share by 10 to 60% of itself, and typically moves a centre by 0.1 eV, or by 0.3 for an early metal's d and 0.7 for a metal's p."}, "notes": ["Our DFT code projects the states on free atoms' orbitals, made orthogonal by Löwdin's method, and our own script averages over energy, so counts and shares are approximate.", "A shell's centre is the mean energy of the middle 80% of its filled states, over all its element's atoms, and its marks are the means around their 10% and 90% points. Its count includes its share of the bonds, so a formally empty shell has one too.", "Energies are from the Fermi level, and states are counted down to −12 eV, or −17 for In 5s, In 5p, Ga 4s and Ga 4p. A shell may have gaps between its marks, so its centre is a mean and needn't be a level. Weight in a distant band can pull a mark far out, and the centre too.", "Densities of states are of both spins, and are converged to about 5%, except beside narrow peaks and in dips. Those at the Fermi level are averaged over about 0.1 eV, so beside a steep edge they take in its tail.", "The rest of the states lies in shells that aren't named, such as most elements' outer s, or in no orbital, as between the atoms. Most metals' empty p shells aren't projected on, so their neighbours' counts and shares take in part of that weight.", "These states are calculated without spin–orbit coupling, which would split In 5p."], "structure": {"cell": {"a": 4.179, "c": 20.701}, "sites": [["Ag", "1a", 0, 0, 0], ["Ag", "2e", 0, 0.5, 0.5], ["Ag", "2g", 0, 0, 0.1953], ["Ag", "2g", 0, 0, 0.3986], ["Ag", "4i", 0, 0.5, 0.0944], ["Ag", "4i", 0, 0.5, 0.297], ["In", "2h", 0.5, 0.5, 0.1957], ["In", "2h", 0.5, 0.5, 0.3985], ["Ga", "1c", 0.5, 0.5, 0]], "relaxed_in": "r²SCAN", "starting_structure": "a calculated one from the Alexandria database"}, "values": {"filled_shells": {"Ag 4d": {"electrons_per_atom": 9.8, "centre_eV": -5.11, "lower_mark_eV": -6.2, "upper_mark_eV": -3.9}, "In 5s": {"electrons_per_atom": 1.4, "centre_eV": -5.97, "lower_mark_eV": -8.4, "upper_mark_eV": -1.4}, "In 5p": {"electrons_per_atom": 2.5, "centre_eV": -3.37, "lower_mark_eV": -6.5, "upper_mark_eV": -0.5}, "Ga 4s": {"electrons_per_atom": 1.5, "centre_eV": -6.33, "lower_mark_eV": -8.7, "upper_mark_eV": -1.5}, "Ga 4p": {"electrons_per_atom": 2.5, "centre_eV": -3.31, "lower_mark_eV": -6.4, "upper_mark_eV": -0.4}}, "states_at_the_fermi_level_per_eV_per_atom": 0.27, "mean_states_per_eV_per_atom_in_ranges_from_the_fermi_level": {"−1.5 to 0 eV": 0.3, "−0.3 to 0 eV": 0.29, "0 to 0.3 eV": 0.29, "0 to 1.5 eV": 0.27}, "shares_at_the_fermi_level_percent": {"In 5p": 39, "Ag 4d": 12, "Ga 4p": 11, "In 5s": 8, "Ga 4s": 2, "the rest": 29}, "states_at_the_fermi_level_per_eV_per_atom_of_its_element": {"Ag 4d": 0.044, "In 5s": 0.1, "In 5p": 0.52, "Ga 4s": 0.097, "Ga 4p": 0.58}}, "ground_state": {"method": "r²SCAN", "program": "our DFT code", "energy_above_hull_meV_per_atom": 19, "magnetic_order": "none"}, "notes_on_the_results": {"notes": ["Within 1.5 eV of the Fermi level the density of states, per eV and atom and averaged over about 0.1 eV, is highest (0.32) at −0.70 eV. Within 1.5 eV of the Fermi level it is lowest (0.24) at +1.25 eV."]}, "run_times": {"this_property": ["Our DFT code, r²SCAN single point with density of states (20 atoms, 243 k-points, 1,024-point k-mesh for the density of states): 2.1 min on 16 vCPUs (Intel Xeon)."]}}